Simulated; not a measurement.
{"material": "amorphous B₅₂Si₄₈ oxide", "family": "silicate glasses and oxynitrides", "design": {"base": "B", "second": "Si", "second_percent": 48, "third": null, "third_percent": 0, "fourth": null, "fourth_percent": 0, "nitrogen": 0}, "nominal_atomic_percent": {"B": 18.98, "O": 63.5, "Si": 17.52}, "method": "One cell of this glass, which learned potentials quenched from the melt and DFT then relaxed. One cell's values scatter about the glass's. Springs kept the hot anions from pairing. So fast a quench leaves more disorder than a real glass has, and the composition may really crystallise or unmix. VASP then calculated the cells in r²SCAN+rVV10 at one k-point, without spin. A learned potential proposes how the ions follow a strain or a field, and directions in which it slides are pinned. That can leave one cell's modulus a fifth too high. The moduli are Voigt's averages, an upper bound. Neighbours are counted within 1.32 times the cation's usual distance to its three nearest anions, and their means are over the cations. The mean bond length averages each kind of bond's median. The formation energy is from the elements' crystals and molecules, with no correction. The electrons' responses are plain r²SCAN's. The spectrum is of independent electrons on a finer mesh, with the empty bands raised by HSE06's shift. Tauc's line is fitted where α is 30,000 to 200,000 per cm, and no gap is given where it ends well below the cells' lowest transitions. The index is at 633 nm, from ε∞ in a finite field, with that spectrum's dispersion.", "check_against_measurements": {"summary": "Against measurements on dense films and bulk glasses of oxides and oxynitrides, this method's mean error, and its root-mean-square error in a change, were: density 1% low and 5% (45 cases); Young's modulus 18% low and 21% (29 cases); index 1% high and 3% (34 cases); dielectric constant κ 3% low and 37% (76 cases); Tauc gap 13% low and 23% (31 cases, and 1 with no value). Over amorphous materials of all sorts, they were 1% high and 2% for 50 bond lengths, and 1% high and 13% for 53 coordination numbers. No formation energy or thermal conductivity was compared.", "properties": {"density": {"bar": "met", "least_change_taken_as_resolved": "12%"}, "Young's modulus": {"bar": "missed, with an error in a change of 21% (23% among films), against a bar of 11% and 64% for predicting no change", "least_change_taken_as_resolved": "26%"}, "refractive index": {"bar": "missed, with an error in a change of 4.1% among films, against a bar of 3.5% and 19% for predicting no change", "least_change_taken_as_resolved": "7%"}, "dielectric constant κ": {"bar": "missed, with an error in a change of 37% (45% among films), against a bar of 15% and 90% for predicting no change", "least_change_taken_as_resolved": "57%"}, "Tauc gap": {"bar": "missed, with an error in a change of 23%, against a bar of 9% and 39% for predicting no change", "least_change_taken_as_resolved": "26%"}, "mean bond length": {"bar": "missed, with an error in a change of 2.7% among films, against a bar of 2% and 22% for predicting no change", "least_change_taken_as_resolved": "4%"}, "mean coordination number": {"bar": "missed, with an error in a change of 13% (15% among films), against a bar of 10% and 69% for predicting no change", "least_change_taken_as_resolved": "17%"}}}, "atoms_in_the_cell": {"B": 18, "O": 61, "Si": 17}, "density_g_per_cm3": 1.998, "youngs_modulus_gpa": 33.075, "mean_coordination": 3.457, "mean_bond_length_angstrom": 1.508, "formation_energy_ev_per_atom": -2.755, "static_dielectric_constant": 3.52, "refractive_index": 1.452, "tauc_gap_ev": 8.137, "bulk_modulus_gpa": 22.615, "shear_modulus_gpa": 13.164, "electronic_dielectric_constant": 2.088, "hse06_gap_between_levels_at_gamma_ev": 7.449, "failures": [], "structure_from_the_learned_potential": {"cubic_cell_side_angstrom": 11.121, "positions_angstrom": {"B": [[4.928, 0.62, 8.728], [4.092, 6.598, 2.924], [5.421, 3.658, 4.633], [6.54, 1.006, 0.165], [10.922, 10.501, 2.714], [2.065, 3.688, 1.391], [9.667, 1.874, 10.766], [4.805, 6.061, 5.327], [8.846, 7.099, 0.155], [10.006, 1.965, 6.329], [1.439, 5.885, 0.202], [1.245, 2.143, 6.0], [9.25, 1.86, 4.104], [6.698, 2.182, 9.107], [7.366, 4.651, 3.355], [4.408, 7.963, 6.678], [4.059, 1.84, 3.803], [1.218, 6.395, 9.006]], "O": [[9.885, 10.75, 1.853], [9.302, 2.01, 0.949], [4.622, 2.558, 4.812], [5.166, 1.192, 0.265], [4.48, 2.09, 2.547], [2.978, 9.002, 11.068], [9.496, 7.478, 7.954], [3.001, 3.016, 0.617], [2.422, 9.537, 4.354], [5.122, 4.761, 5.367], [2.223, 1.846, 6.886], [7.281, 0.337, 1.108], [0.431, 9.595, 10.549], [3.618, 7.632, 2.185], [5.458, 1.876, 8.624], [10.007, 0.632, 10.284], [1.365, 3.159, 5.098], [1.477, 5.499, 10.009], [0.563, 5.963, 7.904], [7.207, 1.592, 10.245], [8.483, 4.964, 4.04], [9.285, 9.127, 5.924], [5.1, 6.812, 6.429], [11.083, 4.917, 3.727], [10.401, 2.378, 3.565], [9.703, 3.008, 10.029], [9.891, 7.288, 4.044], [6.02, 8.091, 9.463], [1.077, 0.464, 8.911], [5.53, 3.69, 0.685], [8.364, 1.22, 3.299], [7.102, 5.286, 2.169], [3.63, 0.366, 8.495], [1.577, 7.718, 9.138], [1.566, 3.08, 2.51], [9.232, 4.985, 8.416], [5.781, 6.276, 0.166], [4.229, 6.732, 4.265], [5.051, 9.037, 7.211], [3.61, 10.273, 2.146], [5.454, 8.859, 0.819], [3.084, 7.993, 6.401], [1.947, 10.327, 6.817], [7.643, 9.376, 7.877], [8.973, 1.942, 5.441], [9.908, 2.577, 7.522], [9.963, 5.631, 6.026], [9.795, 6.347, 0.031], [5.768, 10.702, 9.059], [7.486, 3.064, 8.453], [3.094, 0.898, 4.052], [1.644, 4.959, 1.17], [0.085, 1.386, 6.002], [0.604, 8.282, 5.716], [7.838, 7.927, 0.265], [1.253, 7.202, 0.553], [10.654, 9.785, 3.831], [1.086, 10.953, 2.513], [4.467, 5.42, 2.318], [6.508, 3.67, 3.805], [10.144, 10.008, 8.322]], "Si": [[8.716, 0.755, 1.783], [10.106, 6.034, 7.571], [9.163, 8.999, 7.532], [3.898, 8.946, 1.28], [5.72, 5.152, 1.317], [10.974, 10.726, 9.514], [9.861, 5.714, 4.427], [6.239, 7.797, 11.017], [1.535, 8.413, 10.616], [0.531, 3.401, 3.718], [9.067, 3.411, 8.614], [2.21, 0.478, 7.765], [2.019, 9.059, 5.843], [10.38, 8.604, 4.862], [6.129, 9.287, 8.382], [4.487, 2.475, 1.004], [2.526, 10.714, 3.266]]}}, "structure_relaxed_by_dft": {"cubic_cell_side_angstrom": 11.106, "positions_angstrom": {"B": [[4.88, 0.601, 8.774], [4.135, 6.579, 2.908], [5.454, 3.631, 4.657], [6.515, 0.966, 0.174], [10.936, 10.493, 2.691], [2.044, 3.654, 1.38], [9.602, 1.895, 10.769], [4.831, 6.063, 5.317], [8.941, 7.283, 11.016], [9.981, 1.924, 6.344], [1.501, 5.9, 0.235], [1.242, 2.108, 5.977], [9.192, 1.805, 4.134], [6.674, 2.158, 9.098], [7.397, 4.603, 3.35], [4.385, 7.938, 6.689], [4.071, 1.841, 3.818], [1.203, 6.417, 9.033]], "O": [[9.902, 10.752, 1.826], [9.231, 2.02, 0.972], [4.662, 2.52, 4.84], [5.137, 1.143, 0.289], [4.459, 2.148, 2.559], [2.978, 9.021, 11.069], [9.41, 7.482, 7.846], [2.964, 2.958, 0.607], [2.423, 9.522, 4.375], [5.119, 4.754, 5.341], [2.219, 1.821, 6.87], [7.269, 0.282, 1.099], [0.424, 9.625, 10.579], [3.642, 7.587, 2.144], [5.432, 1.845, 8.62], [9.945, 0.653, 10.281], [1.349, 3.113, 5.056], [1.534, 5.522, 10.022], [0.519, 5.983, 7.951], [7.177, 1.576, 10.245], [8.484, 4.99, 4.044], [9.266, 9.213, 5.899], [5.106, 6.805, 6.433], [11.076, 4.917, 3.705], [10.312, 2.393, 3.595], [9.636, 3.035, 10.033], [9.87, 7.3, 4.065], [6.041, 8.054, 9.44], [1.017, 0.487, 8.894], [5.496, 3.653, 0.638], [8.333, 1.146, 3.314], [7.143, 5.168, 2.125], [3.572, 0.371, 8.578], [1.554, 7.746, 9.154], [1.469, 3.031, 2.456], [9.17, 4.986, 8.38], [5.823, 6.244, 0.166], [4.292, 6.752, 4.246], [4.996, 9.027, 7.235], [3.659, 10.233, 2.183], [5.474, 8.831, 0.806], [3.06, 7.946, 6.398], [1.959, 10.294, 6.848], [7.593, 9.407, 7.838], [8.928, 1.851, 5.478], [9.907, 2.581, 7.517], [10.003, 5.597, 6.018], [9.959, 6.712, 10.667], [5.712, 10.659, 9.109], [7.463, 3.032, 8.431], [3.106, 0.894, 4.05], [1.709, 4.962, 1.194], [0.076, 1.352, 5.998], [0.578, 8.293, 5.732], [7.861, 7.924, 0.258], [1.282, 7.215, 0.594], [10.65, 9.789, 3.81], [1.124, 10.926, 2.498], [4.524, 5.392, 2.324], [6.554, 3.634, 3.846], [10.092, 9.978, 8.358]], "Si": [[8.69, 0.726, 1.785], [10.065, 6.038, 7.56], [9.115, 9.024, 7.5], [3.92, 8.926, 1.279], [5.744, 5.095, 1.295], [10.922, 10.728, 9.531], [9.868, 5.718, 4.428], [6.26, 7.767, 10.996], [1.524, 8.435, 10.635], [0.487, 3.38, 3.696], [9.035, 3.411, 8.591], [2.187, 0.474, 7.788], [2.01, 9.037, 5.86], [10.358, 8.633, 4.858], [6.096, 9.276, 8.384], [4.456, 2.443, 0.996], [2.551, 10.686, 3.275]]}}, "run_times": ["melt and quench on the learned potential PET-MAD-S 1.6, 6 runs (96 to 104 atoms): 3,014 to 6,203 s each on 4 vCPUs (AMD EPYC, Intel Xeon).", "r²SCAN+rVV10 relaxation in VASP, 6 runs (96 to 104 atoms): 310 to 1,153 s each on 16 vCPUs (AMD EPYC, Intel Xeon).", "r²SCAN response to a field in VASP, 4 runs (96 to 104 atoms): 764 to 1,649 s each on 16 vCPUs (AMD EPYC, Intel Xeon).", "r²SCAN+rVV10 force constants in VASP, 4 runs (96 to 104 atoms): 373 to 848 s each on 16 vCPUs (AMD EPYC, Intel Xeon).", "r²SCAN+rVV10 elastic constants in VASP, 6 runs (96 to 104 atoms): 636 to 1,137 s each on 16 vCPUs (AMD EPYC, Intel Xeon).", "HSE06 levels in VASP, 4 runs (96 to 104 atoms): 110 to 167 s each on 16 vCPUs (AMD EPYC, Intel Xeon).", "r²SCAN optical spectrum in VASP, 4 runs (96 to 104 atoms): 297 to 465 s each on 16 vCPUs (AMD EPYC, Intel Xeon).", "r²SCAN response to a field in VASP (again, by damped steps, as the Born charges had missed their sum rule), 3 runs (96 to 104 atoms): 1,152 to 2,399 s each on 16 vCPUs (Intel Xeon)."]}